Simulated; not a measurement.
{"title": "On α-cristobalite SiO₂(101) with 4.9 F per nm², SiCl₄ hands one Cl to one Si atom, and leaves with one of the surface's halogen atoms", "sort": "barrier of a ligand exchange", "process": "A model of a step in thermal atomic layer etching. Materials and reagents are varied systematically, so this pair needn't be a known or workable etch.", "equation": "F* + SiCl₄ → Cl* + SiFCl₃", "notation": "A star marks what is bound to the surface. Each gas is the one written molecule, though some would condense or form dimers, as those of Al and Ga do strongly.", "surface": "α-cristobalite SiO₂(101) with 4.9 F per nm². The reacting atom is one of the top Si atoms, chosen for its bonds to F. It starts with 3 O and 1 F as neighbours, of which 1 F is terminal. Only paths that hand the ligand to that atom were searched.", "series": [{"series": "On fluorides and fluorinated surfaces, SiCl₄ hands one Cl to a metal atom, and leaves with one of the surface's halogen atoms", "what_changes": "the surface", "here": "α-cristobalite SiO₂(101) with 4.9 F per nm²"}, {"series": "On α-cristobalite SiO₂(101) with 4.9 F per nm², a reagent hands one Cl to one Si atom, and leaves with one of the surface's halogen atoms", "what_changes": "the reagent", "here": "SiCl₄"}, {"series": "On α-cristobalite SiO₂(101) with 4.9 F per nm², MCl₄ hands one Cl to one Si atom, and leaves with one of the surface's halogen atoms", "what_changes": "the central atom M", "here": "Si"}, {"series": "On α-cristobalite SiO₂(101) with 4.9 F per nm², a compound of Si hands one Cl to one Si atom, and leaves with one of the surface's halogen atoms", "what_changes": "the ligands that stay", "here": "SiCl₄"}, {"series": "On α-cristobalite SiO₂(101) with 4.9 F per nm², SiL₄ hands one L to one Si atom, and leaves with one of the surface's halogen atoms", "what_changes": "the ligand L", "here": "Cl"}], "method": {"slab": "The slab was cut from the bulk crystal, with two sheets of tetrahedra. Its lowest layers are held at the bulk's places, and their cut bonds are capped with H. Its top was annealed with the learned potential PET-MAD-S 1.6, and r²SCAN+rVV10 then chose among several forms. For this record DFT relaxed all but the 40 held atoms of the slab's 104 (Si₃₂H₈O₅₆F₈), in a periodic cell of 12.86 by 12.86 Å at 99° (1.63 nm²) that is 25 Å high.", "dft": "Plane-wave PAW DFT, with a cutoff of 570 eV (around which the plane waves fade out), the Γ point alone, Gaussian smearing of 0.02 eV and a dipole correction. Each gas is one molecule in a box, at the same cutoff. Structures were converged on r²SCAN+rVV10's own forces, to 0.03 eV/Å unless a doubt says otherwise, by our optimiser, in which a learned potential only chooses the next point. Each energy is then a single point with a search for lower electronic states, magnetic ones included. The values in HSE06-D3(BJ), rev-vdW-DF2, RPBE and ωB97M-V are such single points on r²SCAN+rVV10's structures, and not those methods' own minima or saddles. RPBE has no dispersion term, so can put a state that dispersion binds, as it does a large adsorbed molecule, far too high.", "search": "Paths were searched with the potential PET-MAD (PET-MAD-S 1.6, learned from r²SCAN without spin), with D3(BJ) added. From 4 choices of reacting atoms it relaxed 224 poses with the bonds half made, tried to climb from 33 of them to saddles, and drove the bonds from 20 other starts, and found 23 paths, repeats included. 3 of the lowest paths were then tried in DFT. The record gives one that runs downhill from the gas if there is one, and otherwise the lowest, preferring those without side reactions. Each saddle has a negative curvature in DFT, and was followed down on both sides. A lower path, or another reaction altogether, may exist. Any barrier between the gas and the path's start wasn't searched for in DFT. Where a path's products lie above its saddle, it was ranked mostly by their energy in the potential. The potential also searched for deeper bound states, from about 30 starts in which the ligand had already passed. By the potential, none was deep enough for its rise to the products to exceed the path's largest.", "clusters": "A value “on a cluster” is the slab's in ωB97M-V, plus the named method's less ωB97M-V's on H3Cl4FO3Si2, which is cut from each structure around the reacting atoms, with H on its 3 cut bonds. A gas is its own cluster. Those runs are the DFT code's, all-electron and scalar-relativistic, with the functionals in x2c-TZVPPall with added diffuse functions, and with no counterpoise correction. CCSD(T) is on restricted Hartree–Fock orbitals, with a frozen core and frozen natural orbitals, in x2c-TZVPPall, and MP2 adds the step to x2c-QZVPPall with diffuse functions, without extrapolating. Whatever the cluster leaves out, such as most of a molecule's binding by dispersion, stays the hybrid's. As a test of the cut, the change from r²SCAN+rVV10 to ωB97M-V in the barrier differs by 0.02 eV between cluster and slab, or 1% of that value.", "zero_point_terms": "They are harmonic, from the vibrations of 10 atoms at and around the reacting bonds, with all the others held.", "warnings": "The optimiser's points go through the program's interface for dynamics, which can warn of a trajectory's energy whenever the search jumps to an unrelated structure. A real change of electronic state at a given structure shows against its single point, and is then listed as a doubt."}, "known_errors": ["This sort missed our check against the temperatures at which chlorosilanes begin to exchange Cl for F on fluoride powders, which tests only an order. Over 14 cases, the path's highest point over the free reagent in r²SCAN+rVV10 put 16 of 22 like pairs (73%) in the measured order, where the mark was 75% and chance gives 50%. No other reagent or sort of surface was tested. Si(CH₃)₄, which doesn't react, lay above SiCl₄ on 5 of the 5 fluorides that have both values, where the mark was 5 of 6. No single step's measured barrier was found.", "A search with twice the effort and another seed led DFT to a highest saddle or a product over 0.1 eV lower in 8 of 28 repeated cases (by up to 1.19 eV), and to another sort of outcome in 3. On bare oxides alone, it found a lower one in 4 of 7. A finer k-mesh changed 14 cases' energies by 0.003 eV on average (0.4% of their mean size), and by at most 0.01.", "Molecules and crystals passed our check of the changes between like cases, against measured or tabulated enthalpies, which include the vibrations that these energies lack. r²SCAN+rVV10's mean errors, with their shares of the enthalpies' mean size, were 0.17 eV (5%) for 19 sublimations of halides, 0.10 eV (9%) for 13 gaseous dimers and adducts, 0.31 eV (33%) for 9 gas reactions that each exchange two to four F for Cl (half of it from InF₃ alone) and 0.33 eV (35%) for 4 reactions that form gaseous acetylacetonates. In the first two groups its values mostly lie above the enthalpies. On r²SCAN+rVV10's structures the four shares were 4, 8, 50 and 52% in HSE06-D3(BJ); 11, 10, 39 and 46% in rev-vdW-DF2; 43, 42, 41 and 53% in RPBE; 4, 5, 35 and 24% in ωB97M-V.", "Energies are electronic ones, extrapolated to no smearing, with no zero-point, thermal or entropy terms and no spin–orbit coupling. They hold for this slab and coverage, and the slab's size wasn't varied for this case."], "reacting_bonds": {"site_and_mechanism": "Si goes to a terminal F of the same Si atom", "bonds_to_form": ["Cl108–Si82", "Si105–F102"], "bonds_to_break": ["Si105–Cl108"], "bonds_free_to_break_or_stay": ["F102–Si82"]}, "outcome": "One saddle was found on the path.", "values": [{"quantity": "barrier", "definition": "The energy of the saddle less that of the path's start.", "eV": {"r²SCAN+rVV10": 2.12, "CCSD(T) on a cluster": 2.33, "HSE06-D3(BJ)": 2.14, "rev-vdW-DF2": 2.03, "RPBE": 2.32, "ωB97M-V": 2.14}, "agreement": "The slab's 4 methods with dispersion span 0.11 eV, or 5% of r²SCAN+rVV10's value.", "zero_point_term_to_add_eV": {"r²SCAN+rVV10": -0.02}}, {"quantity": "saddle's energy from the gas", "definition": "The energy of the saddle less that of the reactants apart. It's negative where the saddle lies below the gas's level.", "eV": {"r²SCAN+rVV10": 1.75, "CCSD(T) on a cluster": 1.96, "HSE06-D3(BJ)": 1.72, "rev-vdW-DF2": 1.74, "RPBE": 2.56, "ωB97M-V": 1.75}, "agreement": "The slab's 4 methods with dispersion agree on the sign, and span 0.03 eV, or 2% of r²SCAN+rVV10's value. RPBE, without dispersion, has the same sign as r²SCAN+rVV10.", "zero_point_term_to_add_eV": {"r²SCAN+rVV10": -0.01}}, {"quantity": "reverse barrier", "definition": "The energy of the saddle less that of the path's end.", "eV": {"r²SCAN+rVV10": 2.15, "CCSD(T) on a cluster": 2.35, "HSE06-D3(BJ)": 2.18, "rev-vdW-DF2": 2.05, "RPBE": 2.3, "ωB97M-V": 2.18}, "agreement": "The slab's 4 methods with dispersion span 0.13 eV, or 6% of r²SCAN+rVV10's value.", "zero_point_term_to_add_eV": {"r²SCAN+rVV10": -0.01}}, {"quantity": "largest rise", "definition": "Each method's own largest rise from one state to a later one, between the reactants and the products, among the states that it calculated. In r²SCAN+rVV10 it's from the path's start to the saddle.", "eV": {"r²SCAN+rVV10": 2.12, "CCSD(T) on a cluster": 2.33, "HSE06-D3(BJ)": 2.14, "rev-vdW-DF2": 2.03, "RPBE": 2.56, "ωB97M-V": 2.14}, "agreement": "The slab's 4 methods with dispersion span 0.11 eV, or 5% of r²SCAN+rVV10's value.", "zero_point_term_to_add_eV": {"r²SCAN+rVV10": -0.02}}, {"quantity": "adsorption energy", "definition": "The energy of the path's start less that of the reactants apart. It's negative where the gas binds, before it reacts. Only places near the reacting sites were searched.", "eV": {"r²SCAN+rVV10": -0.37, "CCSD(T) on a cluster": -0.37, "HSE06-D3(BJ)": -0.42, "rev-vdW-DF2": -0.3, "RPBE": 0.25, "ωB97M-V": -0.39}, "agreement": "The slab's 4 methods with dispersion agree on the sign, and span 0.12 eV, or 32% of r²SCAN+rVV10's value. RPBE, without dispersion, has the opposite sign to r²SCAN+rVV10.", "zero_point_term_to_add_eV": {"r²SCAN+rVV10": 0.01}}, {"quantity": "reaction energy", "definition": "The energy of the products apart less that of the reactants apart. It's negative where the step releases energy. The surface after was relaxed from this path's end, and may not be in its lowest form.", "eV": {"r²SCAN+rVV10": 0.0, "CCSD(T) on a cluster": 0.0, "HSE06-D3(BJ)": -0.02, "rev-vdW-DF2": 0.0, "RPBE": 0.06, "ωB97M-V": -0.02}, "agreement": "The slab's 4 methods with dispersion span 0.02 eV.", "zero_point_term_to_add_eV": {"r²SCAN+rVV10": 0.0}}, {"quantity": "reaction energy before anything leaves", "definition": "The energy of the path's end less that of the reactants apart.", "eV": {"r²SCAN+rVV10": -0.4, "CCSD(T) on a cluster": -0.39, "HSE06-D3(BJ)": -0.46, "rev-vdW-DF2": -0.32, "RPBE": 0.27, "ωB97M-V": -0.42}, "agreement": "The slab's 4 methods with dispersion agree on the sign, and span 0.14 eV, or 35% of r²SCAN+rVV10's value. RPBE, without dispersion, has the opposite sign to r²SCAN+rVV10.", "zero_point_term_to_add_eV": {"r²SCAN+rVV10": 0.01}}, {"quantity": "desorption energy of what leaves", "definition": "The energy of the products apart less that of the path's end. It includes the surface's relaxation afterwards, and no barrier to it was searched for.", "eV": {"r²SCAN+rVV10": 0.4, "CCSD(T) on a cluster": 0.39, "HSE06-D3(BJ)": 0.44, "rev-vdW-DF2": 0.32, "RPBE": -0.21, "ωB97M-V": 0.4}, "agreement": "The slab's 4 methods with dispersion agree on the sign, and span 0.12 eV, or 30% of r²SCAN+rVV10's value. RPBE, without dispersion, has the opposite sign to r²SCAN+rVV10.", "zero_point_term_to_add_eV": {"r²SCAN+rVV10": -0.01}}], "rate_constants": {"about": "log₁₀ of rates in s⁻¹ over one saddle at one site, by harmonic transition-state theory. Each takes its method's energies, and r²SCAN+rVV10's quantum vibrations of the atoms that the zero-point terms cover, with those under 50 cm⁻¹ raised to that. The spread is that of the methods with dispersion. It isn't the whole error, since tunnelling, other paths, anharmonic motion and the other atoms' entropy are left out. None is given where a barrier is too low for the theory, or from a molecule that the method binds by under 3kT. They haven't been checked against measurements, and aren't rates of growth or etching.", "tables": [{"of": "From the gas over the saddle. It's for a free site and an ideal gas at 1 Torr, and holds while adsorbed molecules mostly desorb again. None is given where they would mostly fill the site.", "rates": [{"celsius": 150, "log10_per_second": {"r²SCAN+rVV10": -20.6, "CCSD(T) on a cluster": -23.1, "HSE06-D3(BJ)": -20.2, "rev-vdW-DF2": -20.4, "RPBE": -30.3, "ωB97M-V": -20.6}, "spread_in_decades": 2.9}, {"celsius": 250, "log10_per_second": {"r²SCAN+rVV10": -16.5, "CCSD(T) on a cluster": -18.5, "HSE06-D3(BJ)": -16.2, "rev-vdW-DF2": -16.3, "RPBE": -24.3, "ωB97M-V": -16.5}, "spread_in_decades": 2.3}, {"celsius": 350, "log10_per_second": {"r²SCAN+rVV10": -13.6, "CCSD(T) on a cluster": -15.4, "HSE06-D3(BJ)": -13.4, "rev-vdW-DF2": -13.5, "RPBE": -20.2, "ωB97M-V": -13.7}, "spread_in_decades": 2.0}]}, {"of": "From the path's start over the saddle. The molecule can desorb instead, so this doesn't rank gases by how readily they react.", "rates": [{"celsius": 150, "log10_per_second": {"r²SCAN+rVV10": -13.4, "CCSD(T) on a cluster": -16.0, "HSE06-D3(BJ)": -13.7, "rev-vdW-DF2": -12.4, "RPBE": null, "ωB97M-V": -13.7}, "spread_in_decades": 3.6}, {"celsius": 250, "log10_per_second": {"r²SCAN+rVV10": -8.7, "CCSD(T) on a cluster": -10.7, "HSE06-D3(BJ)": -8.9, "rev-vdW-DF2": -7.8, "RPBE": null, "ωB97M-V": -8.9}, "spread_in_decades": 2.9}, {"celsius": 350, "log10_per_second": {"r²SCAN+rVV10": -5.4, "CCSD(T) on a cluster": -7.1, "HSE06-D3(BJ)": -5.6, "rev-vdW-DF2": -4.7, "RPBE": null, "ωB97M-V": -5.6}, "spread_in_decades": 2.4}]}, {"of": "Backwards from the path's end over the saddle. The molecule can desorb instead, so this doesn't rank gases by how readily they react.", "rates": [{"celsius": 150, "log10_per_second": {"r²SCAN+rVV10": -14.1, "CCSD(T) on a cluster": -16.4, "HSE06-D3(BJ)": -14.3, "rev-vdW-DF2": -12.8, "RPBE": null, "ωB97M-V": -14.3}, "spread_in_decades": 3.6}, {"celsius": 250, "log10_per_second": {"r²SCAN+rVV10": -9.2, "CCSD(T) on a cluster": -11.1, "HSE06-D3(BJ)": -9.4, "rev-vdW-DF2": -8.2, "RPBE": null, "ωB97M-V": -9.4}, "spread_in_decades": 2.9}, {"celsius": 350, "log10_per_second": {"r²SCAN+rVV10": -5.9, "CCSD(T) on a cluster": -7.5, "HSE06-D3(BJ)": -6.1, "rev-vdW-DF2": -5.1, "RPBE": null, "ωB97M-V": -6.1}, "spread_in_decades": 2.4}]}]}, "states": {"about": "All of these are r²SCAN+rVV10's, unless a key names another method. An atom's number is its place in the cell, and a bonded neighbour is any atom within about 1.3 times the sum of the covalent radii, which at a saddle can be a mere contact. Energies count from the surface before the step, with any arriving gas far away. An imaginary wavenumber is from DFT's curvature along a direction that the optimiser's model gave, so its size is a lower limit. A slab's gap and edges are those of the whole thin slab at its k-points, surface states and underside included, so they aren't the material's own. Where a molecule has no bound empty level, its LUMO is a state of its box. The dipole is the whole cell's, and is positive where its positive end is on top.", "in_order": [{"state": "the surface before the step", "is": "a minimum", "lengths_Å": {"F102–Si82": 1.57}, "bonded_neighbours_Å": {"Si82": "F102 1.57, O86 1.61, O80 1.61, O58 1.62", "F102": "Si82 1.57"}, "bader_charges_e": {"Si82": 3.37, "F102": -0.86}, "gap_eV": {"r²SCAN+rVV10": 7.07, "HSE06-D3(BJ)": 8.23}, "band_edges_from_the_vacuum_eV": {"r²SCAN+rVV10": {"highest_filled": -9.39, "lowest_empty": -2.32}, "HSE06-D3(BJ)": {"highest_filled": -10.29, "lowest_empty": -2.06}}, "dipole_e_Å": -1.07}, {"state": "the arriving gas", "is": "a molecule of SiCl₄", "lengths_Å": {"Si105–Cl108": 2.02}, "bonded_neighbours_Å": {"Si105": "Cl109 2.02, Cl106 2.02, Cl107 2.02, Cl108 2.02", "Cl108": "Si105 2.02"}, "bader_charges_e": {"Si105": 3.03, "Cl108": -0.76}, "homo_lumo_gap_eV": {"r²SCAN+rVV10": 7.08, "HSE06-D3(BJ)": 7.89}}, {"state": "the path's start", "is": "a minimum", "energy_eV": -0.37, "lengths_Å": {"Cl108–Si82": 3.69, "Si105–F102": 3.99, "Si105–Cl108": 2.03, "F102–Si82": 1.57}, "bonded_neighbours_Å": {"Si82": "F102 1.57, O86 1.61, O80 1.61, O58 1.62", "F102": "Si82 1.57", "Si105": "Cl106 2.02, Cl109 2.02, Cl107 2.02, Cl108 2.03", "Cl108": "Si105 2.03"}, "bader_charges_e": {"Si82": 3.37, "F102": -0.86, "Si105": 3.03, "Cl108": -0.76, "sum over the atoms from the gas": 0.02}, "gap_eV": {"r²SCAN+rVV10": 6.34, "HSE06-D3(BJ)": 7.26}, "dipole_e_Å": -0.97}, {"state": "the saddle", "is": "a saddle", "energy_eV": 1.75, "lengths_Å": {"Cl108–Si82": 2.22, "Si105–F102": 1.81, "Si105–Cl108": 2.32, "F102–Si82": 1.93}, "angles_deg": {"Si105–Cl108–Si82": 90, "F102–Si82–Cl108": 73, "Cl108–Si105–F102": 72, "Si82–F102–Si105": 119}, "imaginary_wavenumber_per_cm": 107, "bonded_neighbours_Å": {"Si82": "O86 1.61, O58 1.63, O80 1.64, F102 1.93, Cl108 2.22", "F102": "Si105 1.81, Si82 1.93", "Si105": "F102 1.81, Cl106 2.02, Cl107 2.04, Cl109 2.07, Cl108 2.32", "Cl108": "Si82 2.22, Si105 2.32"}, "bader_charges_e": {"Si82": 3.31, "F102": -0.9, "Si105": 3.04, "Cl108": -0.72}, "gap_eV": {"r²SCAN+rVV10": 5.44, "HSE06-D3(BJ)": 6.38}, "dipole_e_Å": -1.02}, {"state": "the path's end", "is": "a minimum", "energy_eV": -0.4, "lengths_Å": {"Cl108–Si82": 2.01, "Si105–F102": 1.58, "Si105–Cl108": 4.5, "F102–Si82": 3.89}, "bonded_neighbours_Å": {"Si82": "O86 1.61, O80 1.62, O58 1.62, Cl108 2.01", "F102": "Si105 1.58", "Si105": "F102 1.58, Cl109 2.01, Cl106 2.01, Cl107 2.01", "Cl108": "Si82 2.01"}, "bader_charges_e": {"Si82": 3.3, "F102": -0.87, "Si105": 3.14, "Cl108": -0.77}, "gap_eV": {"r²SCAN+rVV10": 6.51, "HSE06-D3(BJ)": 7.44}, "dipole_e_Å": -0.86}, {"state": "the surface after the step", "is": "a minimum", "lengths_Å": {"Cl108–Si82": 2.01}, "bonded_neighbours_Å": {"Si82": "O86 1.61, O80 1.61, O58 1.62, Cl108 2.01", "Cl108": "Si82 2.01"}, "bader_charges_e": {"Si82": 3.3, "Cl108": -0.77}, "gap_eV": {"r²SCAN+rVV10": 6.83, "HSE06-D3(BJ)": 7.82}, "band_edges_from_the_vacuum_eV": {"r²SCAN+rVV10": {"highest_filled": -9.06, "lowest_empty": -2.23}, "HSE06-D3(BJ)": {"highest_filled": -9.79, "lowest_empty": -1.97}}, "dipole_e_Å": -0.99}, {"state": "the leaving gas", "is": "a molecule of SiCl₃F", "lengths_Å": {"Si105–F102": 1.57}, "bonded_neighbours_Å": {"F102": "Si105 1.57", "Si105": "F102 1.57, Cl106 2.01, Cl109 2.01, Cl107 2.01"}, "bader_charges_e": {"F102": -0.86, "Si105": 3.14}, "homo_lumo_gap_eV": {"r²SCAN+rVV10": 7.46, "HSE06-D3(BJ)": 8.19}}]}, "structures": {"about": "Positions in Å of the reacting groups and the atoms that hold them, with the vacuum along +z. The minima and saddles are r²SCAN+rVV10's. The slab is periodic in its plane, so two bonded atoms may be printed a cell apart.", "the path's start": "O58 3.65 1.52 11.73; O80 2.19 3.58 12.38; Si82 3.49 2.73 12.79; O86 4.80 3.66 12.83; F102 3.29 2.14 14.23; Si105 4.51 5.18 16.50; Cl106 4.20 3.36 17.30; Cl107 6.32 5.23 15.60; Cl108 3.06 5.56 15.13; Cl109 4.44 6.59 17.94", "the saddle": "O58 3.69 1.45 11.89; O80 2.32 3.51 12.32; Si82 3.60 2.69 12.94; O86 4.84 3.71 12.86; F102 4.60 1.58 14.16; Si105 4.56 1.95 15.92; Cl106 4.46 -0.02 16.35; Cl107 6.41 2.80 15.76; Cl108 2.70 2.94 14.95; Cl109 3.95 2.78 17.72", "the path's end": "O58 3.69 1.54 11.73; O80 2.23 3.59 12.39; Si82 3.53 2.73 12.82; O86 4.82 3.68 12.84; F102 7.04 2.34 14.46; Si105 7.55 2.47 15.95; Cl106 6.68 1.02 17.02; Cl107 9.56 2.24 15.91; Cl108 3.27 1.96 14.66; Cl109 7.03 4.29 16.62"}, "run_times": ["search for a molecule's low forms with the learned potential OrbMol-v2, 2 runs (5 atoms): 13 to 18 s each on 8 vCPUs (AMD EPYC).", "search for the step's paths with the learned potential PET-MAD and D3(BJ) (109 atoms): 2,508 s on 16 vCPUs (AMD EPYC).", "r²SCAN+rVV10 relaxation, with the learned potential PET-MAD choosing the steps, 6 runs (104 to 109 atoms): 36 to 69 s each on 16 vCPUs (AMD EPYC).", "r²SCAN+rVV10 single point, with a search for lower electronic states, 9 runs (104 to 109 atoms): 45 to 92 s each on 16 vCPUs (AMD EPYC, Intel Xeon).", "r²SCAN+rVV10 relaxation of a molecule in the DFT code, with the learned potential PET-MAD choosing the steps, 3 runs (5 atoms): 16 to 29 s each on 8 vCPUs (AMD EPYC, Intel Xeon).", "r²SCAN+rVV10 single point of a molecule in the DFT code, with a search for lower electronic states, 5 runs (5 atoms): 22 to 39 s each on 8 vCPUs (AMD EPYC, Intel Xeon).", "r²SCAN+rVV10 search for saddles and their ends in the DFT code, with the learned potential PET-MAD choosing the steps (109 atoms): 586 s on 16 vCPUs (Intel Xeon).", "rev-vdW-DF2 single point of a molecule in the DFT code, with a search for lower electronic states, 4 runs (5 atoms): 15 to 26 s each on 8 vCPUs (AMD EPYC).", "RPBE single point of a molecule in the DFT code, with a search for lower electronic states, 4 runs (5 atoms): 8 to 12 s each on 8 vCPUs (AMD EPYC).", "HSE06-D3(BJ) single point of a molecule in the DFT code, with a search for lower electronic states, 4 runs (5 atoms): 16 to 29 s each on 8 vCPUs (AMD EPYC).", "ωB97M-V single point of a molecule in the DFT code, with a search for lower electronic states, 4 runs (5 atoms): 55 to 99 s each on 8 vCPUs (AMD EPYC).", "rev-vdW-DF2 single point, with a search for lower electronic states, 3 runs (104 atoms): 32 to 58 s each on 16 vCPUs (AMD EPYC).", "RPBE single point, with a search for lower electronic states, 3 runs (104 atoms): 19 to 37 s each on 16 vCPUs (AMD EPYC).", "HSE06-D3(BJ) single point, with a search for lower electronic states, 2 runs (104 atoms): 16 to 18 s each on one H200.", "ωB97M-V single point, with a search for lower electronic states, 2 runs (104 atoms): 29 to 30 s each on one H200.", "rev-vdW-DF2 single points on 4 structures in the DFT code, with a search for lower electronic states (109 atoms): 277 s on 16 vCPUs (AMD EPYC).", "RPBE single points on 4 structures in the DFT code, with a search for lower electronic states (109 atoms): 157 s on 16 vCPUs (AMD EPYC).", "HSE06-D3(BJ) single points on 4 structures in the DFT code, with a search for lower electronic states (109 atoms): 47 s on one H200.", "ωB97M-V single points on 4 structures in the DFT code, with a search for lower electronic states (109 atoms): 102 s on one H200.", "r²SCAN+rVV10 force constants by finite differences in the DFT code, 5 runs (104 to 109 atoms): 197 to 1,009 s each on 16 vCPUs (AMD EPYC, Intel Xeon).", "r²SCAN+rVV10 force constants by finite differences in the DFT code, 2 runs (5 atoms): 74 to 100 s each on 8 vCPUs (AMD EPYC).", "search for bound states with the learned potential PET-MAD and D3(BJ) (109 atoms): 201 s on 16 vCPUs (Intel Xeon).", "HSE06-D3(BJ) single point, with a search for lower electronic states (104 atoms): 127 s on 16 vCPUs (AMD EPYC).", "ωB97M-V single point, with a search for lower electronic states (104 atoms): 360 s on 16 vCPUs (AMD EPYC).", "search for low forms with the learned potential PET-MAD and D3(BJ) (104 atoms): 664 s on 16 vCPUs (AMD EPYC).", "r²SCAN+rVV10 relaxation of a molecule in the DFT code, with the learned potential OrbMol-v2 choosing the steps, 2 runs (5 atoms): 16 to 17 s each on 16 vCPUs (AMD EPYC).", "single points of a molecule or a capped cluster in HSE06-D3(BJ), ωB97M-V, r²SCAN+rVV10, in a triple-zeta basis, in the DFT code, 7 runs (5 to 13 atoms): 5 to 12 s each on 8 vCPUs (AMD EPYC, Intel Xeon).", "CCSD(T) of a molecule or a capped cluster in a triple-zeta basis, with MP2 in a quadruple-zeta one, in the DFT code, 4 runs (5 to 8 atoms): 15 to 35 s each on 8 vCPUs (AMD EPYC, Intel Xeon).", "CCSD(T) of a molecule or a capped cluster in a triple-zeta basis, with MP2 in a quadruple-zeta one, in the DFT code, 3 runs (13 atoms): 27 to 46 s each on 32 vCPUs (AMD EPYC, Intel Xeon)."]}